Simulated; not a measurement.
{"formula": "IrAuIn3", "space_group": "P2", "property": "orbital make-up of the electronic states", "method": {"name": "r²SCAN, with Löwdin's projections of the states", "program": "our DFT code", "known_error": "In our tests on 61 crystals, our DFT code and VASP agreed within 0.05 eV on a centre and 1 point on a share nine times in ten, but another choice of orbitals often changes a share by 10 to 60% of itself, and typically moves a centre by 0.1 eV, or by 0.3 for an early metal's d and 0.7 for a metal's p."}, "notes": ["Our DFT code projects the states on free atoms' orbitals, made orthogonal by Löwdin's method, and our own script averages over energy, so counts and shares are approximate.", "A shell's centre is the mean energy of the middle 80% of its filled states, over all its element's atoms, and its marks are the means around their 10% and 90% points. Its count includes its share of the bonds, so a formally empty shell has one too.", "Energies are from the Fermi level, and states are counted down to −12 eV, or −17 for In 5s and In 5p. A shell may have gaps between its marks, so its centre is a mean and needn't be a level. Weight in a distant band can pull a mark far out, and the centre too.", "Densities of states are of both spins, and are converged to about 5%, except beside narrow peaks and in dips. Those at the Fermi level are averaged over about 0.1 eV, so beside a steep edge they take in its tail.", "The rest of the states lies in shells that aren't named, such as most elements' outer s, or in no orbital, as between the atoms. Most metals' empty p shells aren't projected on, so their neighbours' counts and shares take in part of that weight.", "These states are calculated without spin–orbit coupling, which would split Au 5d, In 5p and Ir 5d."], "structure": {"cell": {"a": 5.173, "b": 5.259, "c": 8.262, "beta": 91.36}, "sites": [["Ir", "2e", 0.2481, 0, 0.2795], ["Au", "2e", 0.379, 0.636, 0.835], ["In", "1a", 0, 0.8951, 0], ["In", "1c", 0.5, 0.1896, 0], ["In", "2e", 0.1337, 0.4906, 0.2778], ["In", "2e", 0.2518, 0.015, 0.6079]], "relaxed_in": "r²SCAN", "starting_structure": "a calculated one from the Alexandria database"}, "values": {"filled_shells": {"Ir 5d": {"electrons_per_atom": 8.2, "centre_eV": -2.42, "lower_mark_eV": -4.4, "upper_mark_eV": -1.0}, "Au 5d": {"electrons_per_atom": 9.6, "centre_eV": -4.75, "lower_mark_eV": -5.9, "upper_mark_eV": -3.2}, "In 5s": {"electrons_per_atom": 1.2, "centre_eV": -5.59, "lower_mark_eV": -8.5, "upper_mark_eV": -1.7}, "In 5p": {"electrons_per_atom": 1.9, "centre_eV": -3.56, "lower_mark_eV": -7.5, "upper_mark_eV": -0.6}}, "states_at_the_fermi_level_per_eV_per_atom": 0.33, "mean_states_per_eV_per_atom_in_ranges_from_the_fermi_level": {"−1.5 to 0 eV": 0.47, "−0.3 to 0 eV": 0.36, "0 to 0.3 eV": 0.3, "0 to 1.5 eV": 0.32}, "shares_at_the_fermi_level_percent": {"In 5p": 52, "Ir 5d": 21, "In 5s": 12, "Au 5d": 4, "the rest": 11}, "states_at_the_fermi_level_per_eV_per_atom_of_its_element": {"Ir 5d": 0.34, "Au 5d": 0.06, "In 5s": 0.064, "In 5p": 0.29}}, "ground_state": {"method": "r²SCAN", "program": "our DFT code", "energy_above_hull_meV_per_atom": 106, "magnetic_order": "none"}, "notes_on_the_results": {"notes": ["Within 1.5 eV of the Fermi level the density of states, per eV and atom and averaged over about 0.1 eV, is highest (0.59) at −1.25 eV. Within 1.5 eV of the Fermi level it is lowest (0.20) at +1.30 eV."]}, "run_times": {"this_property": ["Our DFT code, r²SCAN single point with density of states (10 atoms, 245 k-points, 1,352-point k-mesh for the density of states): 83 s on 16 vCPUs (AMD EPYC)."]}}